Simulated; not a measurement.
{"formula": "Rb2Ce2ZrSe6", "space_group": "C2/m", "property": "magnetic ordering temperature, exchange couplings and magnons", "method": {"name": "r²SCAN+rVV10 fit to collinear orders' energies, with a classical Monte Carlo", "program": "The DFT code and UppASD 6.0.2", "known_error": "Our tests had too few crystals with such spins to give its error."}, "notes": ["These values belong to the calculated collinear order, which may well not be the real one, and another order would have others.", "The couplings are from the energies of collinear orders, with the relaxed crystal held. 16 runs were made, in cells of up to 22 atoms. The k-meshes have 30 to 63 points.", "The Curie–Weiss temperature is much rougher than an ordering temperature, and can have the wrong sign where couplings compete.", "With the same couplings, quantum spins S would have mean-field and Curie–Weiss temperatures (S + 1)/S times as large as these classical ones.", "The remaining notes are on the crystal's structure and ground state.", "r²SCAN leaves the 4f electron of trivalent Ce at the Fermi level, which can make an insulator a metal. A partly filled 4f shell has several states in r²SCAN, and a calculation can end in one that is up to 0.1 eV per atom above the lowest.", "Beside the open 4f shell of trivalent Ce, Eu or Yb, the gap in r²SCAN+rVV10 usually opens at the 4f levels, and was 4 to 8 times too narrow in our tests on five oxides.", "r²SCAN+rVV10 can choose the wrong magnetic order, or give one to a crystal that really has none."], "caution": "Some of these results are doubtful; see the notes after them.", "structure": {"cell": {"a": 7.323, "b": 12.522, "c": 8.382, "beta": 107.46}, "sites": [["Rb", "4g", 0, 0.1726, 0], ["Ce", "4h", 0, 0.3337, 0.5], ["Zr", "2c", 0, 0, 0.5], ["Se", "4i", 0.2384, 0, 0.3054], ["Se", "8j", 0.2223, 0.154, 0.6955]], "relaxed_in": "r²SCAN+rVV10", "starting_structure": "a calculated one from the Alexandria database"}, "values": {"neel_temperature_K": null}, "ground_state": {"method": "r²SCAN+rVV10", "program": "dft", "energy_above_hull_meV_per_atom": 24, "magnetic_order": "antiferromagnetic", "kind_of_order_is_decided_in_this_method": false}, "notes_on_the_results": {"notes": ["Those differ slightly, which adds to the error of any difference between the runs, and can by itself fail a check.", "Because of the f moments of Ce, none of the figures below is given as a value.", "They are fitted to E = −Σ J e·e over pairs of unit vectors, so a positive J favours parallel spins. There are 7 couplings, out to 8.4 Å, which take in those of longer bonds. Of the couplings, 1 is too small to tell from none, and taken as none. The fit misses the energies by 0.00 meV per spin, where those energies span 0.51 meV per spin. The spins are Ce 1.0 μB, by the orders' net moments. Spin–orbit coupling is left out, and the functional describes the f moments of Ce badly, so what follows may be far from the truth.", "The chief couplings in meV, each with the first atom's number of such neighbours and how their spins lie: Ce–Ce −0.02 (1 at 4.17 Å, opposed), −0.05 (2 at 4.22 Å, opposed), +0.07 (4 at 7.25 Å, parallel), +0.06 (2 at 7.32 Å, parallel), −0.20 (1 at 8.35 Å, opposed), 0.00 (2 at 8.35 Å, opposed).", "All of one atom's couplings add up to: Ce +0.71 meV. In such a sum each counts as positive where it favours this order. In the model, parallel spins lie 0.33 meV per spin above this order, with the structure held.", "Cooled in UppASD, the model ends in another collinear order, under 0.01 meV per spin below this order. That gain is 0.8% of the cooled state's energy. In that state the Ce–Ce pairs at 8.35 Å that are opposed in this order have a mean cosine of +0.33. The gain is under twice what the fit misses its own energies by, so it doesn't show which state is really lower.", "In a classical Monte Carlo (UppASD) the cooled state orders at 1.7 K, against 2.8 K in mean field. That state isn't the collinear order that was calculated, but is nearly level with it and has no net moment either. In one direction its order has next to no stiffness, since its layers or chains are hardly coupled or since couplings cancel, and a lone layer or chain of such spins never quite orders. So the Monte Carlo's figure is only an estimate: the temperature at which the order spreads across the finite sample that was simulated, or across one of its layers. Whether and where the real crystal orders would depend on its anisotropy and on quantum fluctuations, which are left out. The Curie–Weiss temperature is +0.22 K for these classical spins.", "The remaining notes are on the crystal's structure and ground state.", "The magnetic order is undecided, since the lowest states are too close to rank with confidence.", "The gap depends on the order: in r²SCAN+rVV10 and on the same k-points, another state, with a net moment of 2.0 μB per formula unit, has a gap that is 0.09 eV narrower."]}, "run_times": {"this_property": ["r²SCAN+rVV10 single point, 11 runs (spin-polarised): from 95 s (22 atoms, 30 k-points) to 3.5 min (22 atoms, 32 k-points) on 16 vCPUs (Intel Xeon), summing to 26 min.", "r²SCAN+rVV10 single point, 5 runs (22 atoms, 32 k-points, spin-polarised): 31 to 95 s each on 16 vCPUs (Intel Xeon), summing to 5.2 min.", "UppASD, classical Heisenberg Monte Carlo temperature scan with the model's ground state (2 spins and 12 couplings per cell, supercells of some thousands of spins): 34 s on 16 vCPUs (Intel Xeon).", "Together these used 8.6 vCPU-hours."]}}